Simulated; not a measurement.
{"formula": "FeNi4Cu2", "space_group": "C2/m", "property": "Bader charges", "method": {"name": "r²SCAN, with Bader's analysis of the density", "program": "our DFT code", "known_error": "In our tests on over 100 crystals, our DFT code's and VASP's mean charges of an element differed by 0.01 e in the median, and by about 0.3 e at most, in perchlorates, where our DFT code's match a calculation with all the electrons."}, "notes": ["A Bader charge is not an oxidation state: in a salt it's usually smaller, and in an alloy it also counts how the atoms share the space.", "Our own script averages the atoms' charges, and gives any maximum of the density on a bond between two like atoms of a non-metal or metalloid to those atoms.", "Electrons between the atoms, as in an electride, count as an atom's unless the density has a maximum there.", "The remaining notes are on the crystal's structure and ground state.", "r²SCAN puts the magnetic metals Cr, Fe and Co too low in energy beside many of their compounds, so one that has been made can seem unstable, most of all where that element is among its competing phases.", "r²SCAN can give a metal moments that are too large, or that the real one lacks, and can choose the wrong order."], "structure": {"cell": {"a": 7.935, "b": 3.474, "c": 5.614, "beta": 98.01}, "sites": [["Fe", "2a", 0, 0, 0], ["Ni", "4i", 0.2855, 0, 0.8637], ["Ni", "4i", 0.4309, 0, 0.2852], ["Cu", "4i", 0.1448, 0, 0.4304]], "relaxed_in": "r²SCAN", "starting_structure": "a calculated one from the Alexandria database"}, "values": {"mean_charges_e": {"Fe": 0.5, "Ni": -0.12, "Cu": -0.02}, "mean_basin_volumes_Å3": {"Fe": 10.2, "Ni": 11.1, "Cu": 10.9}}, "ground_state": {"method": "r²SCAN", "program": "our DFT code", "energy_above_hull_meV_per_atom": 82, "magnetic_order": "ferromagnetic"}, "run_times": {"this_property": ["Our DFT code, r²SCAN single point with Bader charges (7 atoms, 1,280 k-points, spin-polarised): 69 s on 16 vCPUs (AMD EPYC)."]}}